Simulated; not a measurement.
{"formula": "SnVTe4", "space_group": "C2/m", "property": "plasma frequency and Fermi velocity", "method": {"name": "r²SCAN+rVV10", "program": "The DFT code and BoltzTraP2 26.3.1", "known_error": "In our tests on 28 metals, its plasma frequencies missed the measured ones by 13% in the median and were mostly too high, most of all in the magnets Fe and FeSn, at 1.7 and 2.6 times the measured."}, "notes": ["BoltzTraP2 interpolated the bands from 1251 irreducible k-points. The sums over the Fermi surface are at 300 K, without spin–orbit coupling. The plasma frequency is Drude's, unscreened. All electrons are taken to have one mean free path λ, which isn't calculated. Correlations that make electrons heavier are left out.", "These are the figures of the magnetic order that is given, and can change much with that order.", "The remaining notes are on the crystal's structure and ground state.", "r²SCAN+rVV10 can give a metal moments that are too large, or that the real one lacks, and can choose the wrong order."], "structure": {"cell": {"a": 13.092, "b": 3.78, "c": 7.239, "beta": 100.79}, "sites": [["Sn", "2a", 0, 0, 0], ["V", "2d", 0, 0.5, 0.5], ["Te", "4i", 0.1252, 0, 0.3814], ["Te", "4i", 0.3671, 0, 0.1603]], "relaxed_in": "r²SCAN+rVV10", "starting_structure": "a calculated one from the Alexandria database"}, "values": {"plasma_frequency_eV": 2.18, "rms_fermi_velocity_1e5_m_per_s": 3.46, "resistivity_times_mean_free_path_1e-16_ohm_m2": 38.4, "lowest_plasma_frequency_eV": 1.31, "highest_plasma_frequency_eV": 3.06, "resistivity_times_mean_free_path_along_best_axis_1e-16_ohm_m2": 21.0, "resistivity_times_mean_free_path_along_worst_axis_1e-16_ohm_m2": 92.1}, "ground_state": {"method": "r²SCAN+rVV10", "program": "dft", "energy_above_hull_meV_per_atom": 92, "magnetic_order": "antiferromagnetic"}, "notes_on_the_results": {"notes": ["The plasma frequency is 3.06 eV along b, 1.79 at 4° from the normal to the bc plane and 1.31 at 4° from c, with a root mean square of 2.18. On their own k-mesh, these sums have 0.45 states per eV and atom at the Fermi level.", "The resistivity times λ is 21.0 × 10⁻¹⁶ Ω m² along b, 51.0 normal to the bc plane and 92.1 along c, with a harmonic mean of 38.4."]}, "run_times": {"this_property": ["r²SCAN+rVV10 single point with band energies, 8 runs (12 atoms, 300 k-points, spin-polarised): from 47 s (bands at 69 k-points) to 2.3 min (bands at 626 k-points) on 16 vCPUs (Intel Xeon), summing to 13 min.", "BoltzTraP2, band interpolation and Boltzmann transport, 4 runs (12 atoms, 20 bands): from 3 s (69 irreducible k-points) to 9 s (1,251 irreducible k-points) on 4 vCPUs (AMD EPYC), summing to 18 s.", "Together these used 3.5 vCPU-hours."]}}